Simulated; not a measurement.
{"formula": "V2MoRu", "space_group": "P4/mmm", "property": "electric field gradients and quadrupole couplings", "method": {"name": "r²SCAN", "program": "dft", "known_error": "In our tests on 74 crystals, 83 quadrupole couplings of various elements lay typically 10% from the measured ones, and within 25% four times in five, though small ones can be far off."}, "notes": ["The gradients are for atoms at rest. Vzz is the tensor's principal value of largest size. A coupling is the size of eQVzz/h, for the isotope's tabulated quadrupole moment Q (Stone, IAEA, INDC(NDS)-0833, 2021)."], "caution": "Some of these results are doubtful; see the notes after them.", "structure": {"cell": {"a": 4.275, "c": 3.013}, "sites": [["V", "2e", 0, 0.5, 0.5], ["Mo", "1a", 0, 0, 0], ["Ru", "1c", 0.5, 0.5, 0]], "relaxed_in": "r²SCAN", "starting_structure": "a calculated one from the Open Quantum Materials Database"}, "values": {"sites": {"V": {"Vzz_1e21_V_per_m2": 0.86, "asymmetry": 0.73, "Vzz_axis": "at right angles to c", "isotope": "51V", "quadrupole_coupling_size_MHz": 1.08, "highest_NQR_line_MHz": 0.219}, "Mo": {"Vzz_1e21_V_per_m2": -5.17, "asymmetry": 0.0, "isotope": "95Mo", "quadrupole_coupling_size_MHz": 2.75, "highest_NQR_line_MHz": 0.825}, "Ru": {"Vzz_1e21_V_per_m2": 6.28, "asymmetry": 0.0, "isotope": "101Ru", "quadrupole_coupling_size_MHz": 69.8, "highest_NQR_line_MHz": 20.9}}}, "ground_state": {"method": "r²SCAN", "program": "dft", "energy_above_hull_meV_per_atom": 0, "magnetic_order": "none"}, "notes_on_the_results": {"notes": ["By Löwdin's projections, V's d orbitals hold 3.84 electrons, and dxy + dx²−y² − (dxz + dyz)/2 − dz² is +0.17, with z along the axis of Vzz. These counts move charge from anions to cations, so they compare only between sites with like neighbours, and to about 0.03 electron. A positive imbalance makes Vzz more positive, but uneven p orbitals, which aren't counted, often outweigh it.", "At Mo and Ru, a coarser mesh of k-points may change the gradient by up to a quarter, or by 0.04 × 10²¹ V/m² where it is small."]}, "run_times": {"this_property": ["r²SCAN single point with electric field gradients (4 atoms, 17,576 k-points): 16 s on 16 vCPUs (AMD EPYC).", "r²SCAN single point with electric field gradients (4 atoms, 7,056 k-points): 24 s on 4 vCPUs (AMD EPYC).", "r²SCAN single point (4 atoms, 3,630 k-points): 18 s on 4 vCPUs (AMD EPYC).", "Together these used 7.1 vCPU-minutes."]}}